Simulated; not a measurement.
{"formula": "Ta3MnB7", "space_group": "Cmcm", "property": "Bader charges", "method": {"name": "r²SCAN, with Bader's analysis of the density", "program": "our DFT code", "known_error": "In our tests on over 100 crystals, our DFT code's and VASP's mean charges of an element differed by 0.01 e in the median, and by about 0.3 e at most, in perchlorates, where our DFT code's match a calculation with all the electrons."}, "notes": ["Sites are numbered by element in the order of the structure's list, and are given only where an element's atoms differ by 0.05 e or more.", "A Bader charge is not an oxidation state: in a salt it's usually smaller, and in an alloy it also counts how the atoms share the space.", "Our own script averages the atoms' charges, and gives any maximum of the density on a bond between two like atoms of a non-metal or metalloid to those atoms.", "Electrons between the atoms, as in an electride, count as an atom's unless the density has a maximum there.", "The values leave out spin–orbit coupling."], "structure": {"cell": {"a": 3.175, "b": 14.198, "c": 8.766}, "sites": [["Ta", "4c", 0, 0.2494, 0.25], ["Ta", "8f", 0, 0.1066, 0.5535], ["Mn", "4c", 0, 0.0483, 0.25], ["B", "4c", 0, 0.4324, 0.25], ["B", "8f", 0, 0.2728, 0.5336], ["B", "8f", 0, 0.3681, 0.6518], ["B", "8f", 0, 0.4854, 0.5947]], "relaxed_in": "r²SCAN", "starting_structure": "a calculated one from the Alexandria database"}, "values": {"mean_charges_e": {"Ta": 1.54, "Mn": 0.52, "B": -0.73}, "charges_of_unlike_sites_e": {"Ta1": 1.46, "Ta2": 1.58, "B1": -0.96, "B2": -0.79, "B3": -0.62, "B4": -0.68}, "mean_basin_volumes_Å3": {"Ta": 11.8, "Mn": 8.4, "B": 7.9}}, "ground_state": {"method": "r²SCAN", "program": "our DFT code", "energy_above_hull_meV_per_atom": 56, "magnetic_order": "none"}, "run_times": {"this_property": ["Our DFT code, r²SCAN single point with Bader charges (22 atoms, 540 k-points): 31 s on 16 vCPUs (AMD EPYC)."]}}